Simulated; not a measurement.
{"formula": "CuSbSe", "space_group": "P2_13", "property": "Mössbauer parameters", "of": {"nucleus": "121Sb"}, "method": {"name": "r²SCAN", "program": "dft", "known_error": "In our tests its isomer shifts missed 16 measured ones by 0.5 mm/s on average, and its quadrupole couplings missed 83 measured ones of various elements, three of them Sb's, by 10% in the median."}, "notes": ["The parameters are for atoms at rest. Velocities are for the γ ray of 37.13 keV. The coupling is eQVzz, for the ground level's tabulated quadrupole moment Q of −543 mb (Stone, IAEA, INDC(NDS)-0833, 2021).", "The isomer shift is against InSb, from the density at the nucleus by a straight line that is fitted to the measured shifts of 16 sites. In our tests that line put InSb itself at +0.47 mm/s, and not at zero. How well it ranks similar crystals hasn't been tested.", "Spin–orbit coupling is left out, which can move the gradients at and beside Sb. In our tests it moved some heavy elements' by next to nothing, and Bi's in Bi₂Se₃ by over half."], "caution": "The crystal's structure or ground state is in some doubt; see the notes after the results.", "values": {"sites": {"Sb": {"isomer_shift_mm_per_s": -3.37, "quadrupole_coupling_mm_per_s": -10.38, "Vzz_1e21_V_per_m2": 23.7, "asymmetry": 0, "Vzz_axis": "along ⟨111⟩ (towards a neighbouring Se)"}}}, "structure": {"cell": {"a": 6.304}, "sites": [["Cu", "4a", 0.2599, 0.2599, 0.2599], ["Sb", "4a", 0.6267, 0.6267, 0.6267], ["Se", "4a", 0.8686, 0.8686, 0.8686]], "relaxed_in": "r²SCAN", "starting_structure": "a calculated one from the Alexandria database"}, "ground_state": {"method": "r²SCAN", "program": "dft", "energy_above_hull_meV_per_atom": 85, "magnetic_order": "none"}, "notes_on_the_results": {"notes": ["By Löwdin's projections, Sb's valence shell holds 1.86 s and 3.10 p electrons, of which the p orbital along the axis of Vzz holds 0.81 electrons, and the two across it 1.15 each on average. These counts move charge from anions to cations, so they compare only between sites with like neighbours, and to about 0.03 electron. In our tests such counts followed large changes of a gradient, but not always those of about 10%. In a few test crystals an s electron was worth about −19 mm/s of shift, and a p electron +1.", "The remaining notes are on the crystal's structure and ground state.", "Another structure of this formula, one built by analogy with a form of CuAsSe, in space group Pnma, lies 85 meV per atom below the crystal."]}, "run_times": {"this_property": ["r²SCAN single point with electric field gradients, 2 runs (12 atoms): 57 s (432 k-points) and 77 s (686 k-points) on 4 vCPUs (Intel Xeon).", "r²SCAN single point (12 atoms, 432 k-points): 86 s on 4 vCPUs (Intel Xeon).", "Together these used 15 vCPU-minutes."]}}